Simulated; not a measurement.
{"formula": "KIn(TeO3)2", "space_group": "Pnma", "property": "electronic permittivity and Born charges", "method": {"name": "HSE06 perturbation theory, with the ions held, on the structure from r²SCAN", "program": "dft", "known_error": "In our tests of HSE06 on 19 crystals without moments, the electronic permittivity was typically 2% from the measured one, and at worst 35% too low."}, "notes": ["Those differ slightly, which adds to the error of any difference between the runs, and can by itself fail a check.", "The indices and the reflectance, at normal incidence, hold well below the gap and above the vibrations, and the polarisability is by Clausius and Mossotti's relation. A single permittivity is a mean over directions, and the single index and the reflectance follow from the mean electronic permittivity. The principal indices are listed lowest first, and the birefringence is their spread.", "Tensors have x along a and y in the plane of a and b, and a Born tensor is that of the atom at its site's listed position, with a row for each direction of the field. An element's sites are numbered in the structure's order.", "The structure's stability wasn't tested in HSE06.", "The values leave out spin–orbit coupling.", "The remaining notes are on the crystal's structure and ground state.", "The gap in r²SCAN is typically 20 to 30% too narrow, by our tests."], "caution": "Some of these results are doubtful; see the notes after them.", "values": {"electronic_permittivity": 3.46, "refractive_index": 1.86, "principal_refractive_indices": [1.83, 1.838, 1.912], "birefringence": 0.082, "reflectance_below_the_gap": 0.09, "electronic_polarisability_Å3_per_formula_unit": 17.5, "electronic_permittivity_tensor": [[3.38, 0, 0], [0, 3.65, 0], [0, 0, 3.35]], "born_charges_e": [{"site": "K", "mean": 1.27, "tensor": [[1.23, 0, 0], [0, 1.26, 0], [0, 0, 1.32]]}, {"site": "In", "mean": 3.83, "tensor": [[3.5, 0, 0.41], [0, 4.39, 0], [0.43, 0, 3.58]]}, {"site": "Te1", "mean": 2.95, "tensor": [[3.69, 0, 0.49], [0, 3.0, 0], [0.92, 0, 2.15]]}, {"site": "Te2", "mean": 2.86, "tensor": [[2.15, 0, -0.24], [0, 3.23, 0], [-0.5, 0, 3.18]]}, {"site": "O1", "mean": -2.0, "tensor": [[-2.76, 0, -0.32], [0, -1.1, 0], [-1.06, 0, -2.13]]}, {"site": "O2", "mean": -1.75, "tensor": [[-1.84, 0, -0.01], [0, -1.05, 0], [0.65, 0, -2.37]]}, {"site": "O3", "mean": -1.77, "tensor": [[-1.59, -0.53, 0], [-1.01, -2.43, 0.3], [0.23, 0.27, -1.3]]}, {"site": "O4", "mean": -1.8, "tensor": [[-1.4, -0.52, -0.14], [-0.24, -2.44, -1.05], [0.03, -0.59, -1.57]]}]}, "structure": {"cell": {"a": 13.387, "b": 5.852, "c": 8.313}, "sites": [["K", "4c", 0.129, 0.25, 0.0024], ["In", "4c", 0.4064, 0.25, 0.7891], ["Te", "4c", 0.1978, 0.25, 0.5122], ["Te", "4c", 0.4255, 0.25, 0.2137], ["O", "4c", 0.3363, 0.25, 0.5531], ["O", "4c", 0.4878, 0.25, 0.012], ["O", "8d", 0.0051, 0.5078, 0.8064], ["O", "8d", 0.2023, 0.005, 0.3676]], "relaxed_in": "r²SCAN", "starting_structure": "a measured one from the Crystallography Open Database"}, "ground_state": {"method": "r²SCAN", "program": "dft", "energy_above_hull_meV_per_atom": 0, "magnetic_order": "none"}, "notes_on_the_results": {"notes": ["The field's k-mesh was a little too coarse. So HSE06's response is corrected by two thirds of the change that r²SCAN shows from that mesh to a converged one, since HSE06's electronic permittivity changed by about that share in our tests. Uncorrected, the mean electronic permittivity is 3.41."]}, "run_times": {"this_property": ["HSE06 single point (40 atoms, 4 k-points): 48 s on 16 vCPUs (Intel Xeon).", "HSE06 DFPT permittivity and Born charges with their ground state (40 atoms, 4 k-points): 28 min on 16 vCPUs (Intel Xeon).", "r²SCAN DFPT permittivity and Born charges with their ground state (40 atoms, 4 k-points): 2.3 min on 16 vCPUs (Intel Xeon).", "r²SCAN DFPT permittivity and Born charges with their ground state (40 atoms, 18 k-points, further k-points of its own for the field's response): 50 s on 16 vCPUs (AMD EPYC).", "Together these used 8.6 vCPU-hours."]}}